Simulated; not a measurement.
{"formula": "C15H12N2O6", "space_group": "P-1", "property": "Bader charges", "method": {"name": "r²SCAN+rVV10, with Bader's analysis of the density", "program": "our DFT code", "known_error": "In our tests on over 100 crystals, our DFT code's and VASP's mean charges of an element differed by 0.01 e in the median, and by about 0.3 e at most, in perchlorates, where our DFT code's match a calculation with all the electrons."}, "notes": ["Sites are numbered by element in the order of the structure's list, and are given only where an element's atoms differ by 0.05 e or more.", "A Bader charge is not an oxidation state: in a salt it's usually smaller, and in an alloy it also counts how the atoms share the space.", "Our own script averages the atoms' charges, and gives any maximum of the density on a bond between two like atoms of a non-metal or metalloid to those atoms.", "The remaining notes are on the crystal's structure and ground state.", "In a crystal of molecules, the gap in r²SCAN+rVV10 was typically 35 to 45% narrower than by G₀W₀ in our tests."], "values": {"mean_charges_e": {"C": 0.37, "H": 0.09, "O": -0.96, "N": -0.45}, "charges_of_unlike_sites_e": {"C1": -0.02, "C2": 1.73, "C3": 0.21, "C4": -0.01, "C5": 0.0, "C6": 0.02, "C7": 1.48, "C8": 0.02, "C9": -0.04, "C10": 1.46, "C11": -0.04, "C12": 0.44, "C13": -0.04, "C14": -0.04, "C15": 0.38, "H1": 0.11, "H2": 0.12, "H3": 0.13, "H4": 0.1, "H5": 0.11, "H6": 0.03, "H7": 0.07, "H8": 0.08, "H9": 0.1, "H10": 0.09, "H11": 0.08, "H12": 0.08, "O1": -1.2, "O2": -1.2, "O3": -1.13, "O4": -1.21, "O5": -0.5, "O6": -0.5, "N1": 0.38, "N2": -1.27}, "mean_basin_volumes_Å3": {"C": 8.4, "H": 5.8, "O": 16.9, "N": 8.8}}, "structure": {"cell": {"a": 6.598, "b": 8.084, "c": 12.836, "alpha": 76.11, "beta": 78.27, "gamma": 79.93}, "sites": [["C", "2i", 0.0546, 0.2683, 0.0206], ["C", "2i", 0.0578, 0.107, 0.2236], ["C", "2i", 0.1503, 0.1283, 0.1036], ["C", "2i", 0.2618, 0.2829, 0.0429], ["C", "2i", 0.2718, 0.6934, 0.4665], ["C", "2i", 0.284, 0.4027, 0.1119], ["C", "2i", 0.2824, 0.4936, 0.3349], ["C", "2i", 0.3066, 0.2797, 0.6362], ["C", "2i", 0.3651, 0.6121, 0.3825], ["C", "2i", 0.3758, 0.484, 0.7495], ["C", "2i", 0.3952, 0.7872, 0.5006], ["C", "2i", 0.3978, 0.1392, 0.2522], ["C", "2i", 0.3979, 0.2002, 0.5495], ["C", "2i", 0.4289, 0.3746, 0.668], ["C", "2i", 0.4386, 0.3202, 0.1896], ["H", "2i", 0.0499, 0.2355, 0.9444], ["H", "2i", 0.0793, 0.6519, 0.9449], ["H", "2i", 0.1132, 0.6793, 0.5072], ["H", "2i", 0.1326, 0.4405, 0.1589], ["H", "2i", 0.1459, 0.2711, 0.6748], ["H", "2i", 0.3372, 0.5209, 0.0599], ["H", "2i", 0.3042, 0.1294, 0.52], ["H", "2i", 0.3275, 0.8479, 0.5688], ["H", "2i", 0.3959, 0.2516, 0.983], ["H", "2i", 0.4028, 0.6976, 0.8559], ["H", "2i", 0.4679, 0.0464, 0.2017], ["H", "2i", 0.4691, 0.1037, 0.325], ["O", "2i", 0.1099, 0.4497, 0.3549], ["O", "2i", 0.1218, 0.9164, 0.743], ["O", "2i", 0.1799, 0.1195, 0.2914], ["O", "2i", 0.2155, 0.5047, 0.8135], ["O", "2i", 0.2563, 0.8377, 0.1453], ["O", "2i", 0.2902, 0.9651, 0.9746], ["N", "2i", 0.2375, 0.966, 0.0717], ["N", "2i", 0.4482, 0.4358, 0.2592]], "relaxed_in": "r²SCAN+rVV10", "starting_structure": "a measured one from the Crystallography Open Database"}, "ground_state": {"method": "r²SCAN+rVV10", "program": "our DFT code", "energy_above_hull_meV_per_atom": 339, "magnetic_order": "none"}, "notes_on_the_results": {"notes": ["The basins leave out 2% of the cell, where the density is under 0.001 electrons per bohr³."]}, "run_times": {"this_property": ["Our DFT code, r²SCAN+rVV10 single point with Bader charges (70 atoms, 72 k-points): 77 s on 16 vCPUs (Intel Xeon)."]}}